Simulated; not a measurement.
{"formula": "Fe3Al", "space_group": "Pm-3n", "property": "orbital make-up of the electronic states", "method": {"name": "r²SCAN, with Löwdin's projections of the states", "program": "our DFT code", "known_error": "In our tests on 61 crystals, our DFT code and VASP agreed within 0.05 eV on a centre and 1 point on a share nine times in ten, but another choice of orbitals often changes a share by 10 to 60% of itself, and typically moves a centre by 0.1 eV, or by 0.3 for an early metal's d and 0.7 for a metal's p."}, "notes": ["Our DFT code projects the states on free atoms' orbitals, made orthogonal by Löwdin's method, and our own script averages over energy, so counts and shares are approximate.", "A shell's centre is the mean energy of the middle 80% of its filled states, over all its element's atoms, and its marks are the means around their 10% and 90% points. Its count includes its share of the bonds, so a formally empty shell has one too.", "Energies are from the Fermi level, and states are counted down to −12 eV, or −17 for Al 3p. A shell may have gaps between its marks, so its centre is a mean and needn't be a level. Weight in a distant band can pull a mark far out, and the centre too.", "Densities of states are of both spins, and are converged to about 5%, except beside narrow peaks and in dips. Those at the Fermi level are averaged over about 0.1 eV, so beside a steep edge they take in its tail.", "The rest of the states lies in shells that aren't named, such as most elements' outer s, or in no orbital, as between the atoms. Most metals' empty p shells aren't projected on, so their neighbours' counts and shares take in part of that weight.", "The remaining notes are on the crystal's structure and ground state.", "r²SCAN puts the magnetic metals Cr, Fe and Co too low in energy beside many of their compounds, so one that has been made can seem unstable, most of all where that element is among its competing phases.", "r²SCAN can give a metal moments that are too large, or that the real one lacks, and can choose the wrong order."], "caution": "The crystal's structure or ground state is in some doubt; see the notes after the results.", "structure": {"cell": {"a": 4.616}, "sites": [["Fe", "6c", 0.25, 0, 0.5], ["Al", "2a", 0, 0, 0]], "relaxed_in": "r²SCAN", "starting_structure": "a calculated one from the Alexandria database"}, "values": {"filled_shells": {"Fe 3d": {"electrons_per_atom": 6.8, "centre_eV": -2.5, "lower_mark_eV": -4.5, "upper_mark_eV": -0.8}, "Al 3p": {"electrons_per_atom": 2.7, "centre_eV": -3.54, "lower_mark_eV": -6.3, "upper_mark_eV": -1.0}}, "states_at_the_fermi_level_per_eV_per_atom": 0.5, "mean_states_per_eV_per_atom_in_ranges_from_the_fermi_level": {"−1.5 to 0 eV": 0.97, "−0.3 to 0 eV": 0.62, "0 to 0.3 eV": 0.41, "0 to 1.5 eV": 0.55}, "shares_at_the_fermi_level_percent": {"Fe 3d": 75, "Al 3p": 10, "the rest": 14}, "states_at_the_fermi_level_per_eV_per_atom_of_its_element": {"Fe 3d": 0.51, "Al 3p": 0.21}}, "ground_state": {"method": "r²SCAN", "program": "our DFT code", "energy_above_hull_meV_per_atom": 81, "magnetic_order": "ferromagnetic"}, "notes_on_the_results": {"notes": ["Within 1.5 eV of the Fermi level the density of states, per eV and atom and averaged over about 0.1 eV, is highest (1.67) at the lower end of that range. Within 1.5 eV of the Fermi level it is lowest (0.39) at +0.20 eV.", "The remaining notes are on the crystal's structure and ground state.", "The crystal lies 81 meV per atom above another structure of this formula, one from our own calculations in space group R-3m.", "Another structure of this formula, one from the Materials Project in space group Fm-3m, lies 35 meV per atom below the crystal."]}, "run_times": {"this_property": ["Our DFT code, r²SCAN single point with density of states (8 atoms, 8×8×8 k-mesh, 14×14×14 k-mesh for the density of states, spin-polarised): 56 s on 4 vCPUs (Intel Xeon)."]}}